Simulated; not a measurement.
{"formula": "Pd6AuZn2", "space_group": "Fmmm", "property": "relaxed structure and formation energy", "method": {"name": "r²SCAN", "program": "dft", "known_error": "On alloys and other crystals with few anions or none in our tests, it missed measured formation enthalpies by 0.05 eV per atom and volumes by 1.5% on average. Its competing phases and elements may have used any of our builds. Put on one zero, their energies agreed within 0.13 meV per atom in nine of ten, but about one magnetic run in fifty ended in another state."}, "notes": ["A learned potential took the relaxation's first steps, and DFT finished it. No distortion of lower symmetry was looked for, except any that an order of spins or orbitals brings, so the crystal may be unstable against one.", "The values with spin–orbit coupling rest on a further run, with no atom moved. All the others leave it out.", "The hull is built from a list of measured and predicted phases of these elements, in the same method. Most of those were relaxed by a learned potential and then loosely by DFT, which in a few left the potential's cell as it was.", "In our tests the cohesive energies of 22 transition metals missed by 0.4 eV per atom on average, and a compound carries its elements' errors in proportion.", "The states at the Fermi level are averaged over about 0.1 eV.", "A label such as Pd1 counts that element's sites, in the structure's order.", "The formation energy is relative to fcc Pd (ferromagnetic in r²SCAN, unlike the real metal; the moments lower that metal by about 10 meV per Pd atom), fcc Au and hcp Zn."], "values": {"formation_energy_eV_per_atom": -0.319, "energy_above_hull_meV_per_atom": 26, "cohesive_energy_eV_per_atom": 3.76, "band_gap_eV": 0.0, "states_at_fermi_level_per_eV_per_atom": 0.45, "unenhanced_sommerfeld_coefficient_mJ_per_K2_per_mol_of_atoms": 1.07, "density_g_per_cm3": 12.01, "volume_Å3_per_atom": 14.84, "magnetic_order": "none", "formation_energy_with_spin_orbit_eV_per_atom": -0.322, "band_gap_with_spin_orbit_eV": 0.0, "states_at_fermi_level_with_spin_orbit_per_eV_per_atom": 0.45, "dimensions_of_bonding": 3, "is_polar": false, "nearest_neighbours_Å": {"Pd–Zn": 2.65, "Pd–Au": 2.71}, "neighbours": {"Pd1": "2 Zn at 2.68 Å, 8 Pd (2 at 2.69, 2 at 2.82 and 4 at 2.94 Å) and 2 Au at 2.71 Å [cuboctahedron]", "Pd2": "3 Zn at 2.65 Å, 1 Au at 2.71 Å and 8 Pd at 2.74 to 2.94 Å [cuboctahedron]", "Au": "8 Pd at 2.71 Å and 4 Zn at 2.85 Å [cuboctahedron]", "Zn": "8 Pd (6 at 2.65 and 2 at 2.68 Å), 2 Au at 2.85 Å and 2 Zn at 2.97 Å [cuboctahedron]"}, "lowest_mixture_of_other_formulas": [{"formula": "Pd2Zn", "space_group": "Pnma", "share_of_atoms": 0.611, "formation_energy_eV_per_atom": -0.48, "structure_is_from": "the Materials Project"}, {"formula": "PdAu", "space_group": "I4_1/amd", "share_of_atoms": 0.222, "formation_energy_eV_per_atom": -0.111, "structure_is_from": "our own calculations"}, {"formula": "Pd8Zn", "space_group": "I4/mmm", "share_of_atoms": 0.167, "formation_energy_eV_per_atom": -0.166, "structure_is_from": "OQMD"}], "energy_above_that_mixture_meV_per_atom": 26}, "structure": {"cell": {"a": 4.071, "b": 10.685, "c": 12.284}, "sites": [["Pd", "8h", 0, 0.3324, 0], ["Pd", "16m", 0, 0.1582, 0.1722], ["Au", "4a", 0, 0, 0], ["Zn", "8i", 0, 0, 0.3381]], "relaxed_in": "r²SCAN", "before_relaxation": {"source": "a calculated one from the Alexandria database", "space_group": "Fmmm", "cell": {"a": 4.105, "b": 10.877, "c": 12.354}, "sites": [["Pd", "8h", 0, 0.3324, 0], ["Pd", "16m", 0, 0.159, 0.1718], ["Au", "4a", 0, 0, 0], ["Zn", "8i", 0, 0, 0.338]]}}, "notes_on_the_results": {"notes": ["Another structure of this formula, one from Alexandria in space group P4_2/mnm, lies 2 meV per atom below the crystal, which counts as a tie, and has nearly the same volume.", "No lower state came from starting with parallel spins."]}, "run_times": {"relaxation_and_ground_state": ["The learned potential PET-MAD, first guess at the structure, which DFT may not use (9 atoms): 8 s on 4 vCPUs (AMD EPYC).", "r²SCAN single point, 5 runs (9 atoms): from 11 s (81 k-points, spin-polarised) to 40 s (648 k-points) on 4 vCPUs (Intel Xeon), summing to 2.2 min.", "r²SCAN relaxation (9 atoms, 324 k-points, 6 steps): 11 s on 16 vCPUs (Intel Xeon).", "r²SCAN single point with band energies (9 atoms, 375 k-points, bands at 259 k-points): 15 s on 16 vCPUs (Intel Xeon).", "r²SCAN single point with density of states (9 atoms, 192 k-points, 1,536-point k-mesh for the density of states): 13 s on 16 vCPUs (Intel Xeon).", "r²SCAN+SOC single point with density of states (9 atoms, 192 k-points, 1,536-point k-mesh for the density of states): 39 s on 16 vCPUs (Intel Xeon).", "Together these used 30 vCPU-minutes."]}}